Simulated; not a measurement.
{"formula": "NdRh3Si2", "space_group": "Imma", "property": "surface energy and work function", "of": {"face": "(1 0 1)", "terminations": ["Rh, with 2 Si at 0.87 Å beneath it as cut", "2 Si, with NdRh2 at 0.38 Å beneath it as cut"]}, "method": {"name": "r²SCAN on a slab", "program": "our DFT code", "known_error": "In our r²SCAN tests, work functions were 0.2 eV too low on average and up to 0.7 (37 faces of 16 crystals), and five elements' mean surface energies within 21% of measurement; compounds' are untested."}, "notes": ["The surface stress is rough: in our test on one face of a metal, it went from 0.8 to 1.9 N/m with the mesh and the thickness.", "The cut breaks 18.2 Nd–Rh (3.14 to 3.55 Å), 13.6 Rh–Si (2.43 to 2.46 Å), 9.1 Nd–Si (3.19 Å), 9.1 Rh–Rh (2.81 to 2.83 Å) and 2.3 Nd–Nd (3.60 Å) bonds per nm², for the two new faces together.", "The slab's two sides differ, so its energy and stress are their means, and any pair of numbers is in the order of the terminations.", "The slab is bare and stoichiometric. A learned potential (PET-OMat) chose its cut and starting positions, from which r²SCAN relaxed it, with its middle held. A reconstruction may have been missed, and no other thickness was tried.", "The remaining notes are on the crystal's structure and ground state.", "Nd is calculated as trivalent, with its 4f electrons held in the core, so their moment and levels are left out. Its PAW file is pslibrary's, regenerated with an added f projector that was set by agreement with VASP."], "caution": "The crystal's structure or ground state is in some doubt; see the notes after the results.", "structure": {"cell": {"a": 7.145, "b": 9.707, "c": 5.584}, "sites": [["Nd", "4e", 0, 0.25, 0.712], ["Rh", "4c", 0.25, 0.25, 0.25], ["Rh", "8f", 0.2834, 0, 0], ["Si", "8h", 0, 0.0778, 0.1979]], "relaxed_in": "r²SCAN", "starting_structure": "a calculated one from the Materials Project", "slab": {"atoms": 36, "thickness_A": 13.2, "surface_cell": {"a": 6.64, "b": 6.64, "gamma": 93.9}}}, "values": {"mean_surface_energy_J_per_m2": 1.82, "work_function_eV": [4.4, 4.31], "mean_tensile_surface_stress_averaged_over_directions_N_per_m": 1.8, "outer_atoms_move_out_from_slab_middle_A": [{"Rh": -0.27}, {"Si": -0.04}]}, "ground_state": {"method": "r²SCAN", "program": "our DFT code", "energy_above_hull_meV_per_atom": 0, "magnetic_order_without_4f_moments": "none"}, "notes_on_the_results": {"notes": ["Another cut of this face gives 1.82 J/m².", "The remaining notes are on the crystal's structure and ground state.", "Learned potentials relaxed some other structures of this formula and put them higher, and DFT didn't calculate them, so one may still be lower."]}, "run_times": {"this_property": ["The learned potential PET-OMat, first guess at the structure, which DFT may not use (12 atoms): 13 s on 4 vCPUs (AMD EPYC).", "The learned potential PET-OMat, screening and relaxations of candidate slabs, 3 runs (at most 112 atoms): from 45 s (1 face) to 3.0 min (12 faces) on 16 vCPUs, summing to 4.9 min.", "Our DFT code, r²SCAN relaxation in a fixed cell, 5 runs (cell with vacuum): from 53 s (36 atoms, 42 k-points, 6 steps) to 95 s (72 atoms, 16 k-points, 5 steps) on 16 vCPUs, summing to 5.9 min.", "Our DFT code, r²SCAN single point, 10 runs: from 26 s (24 atoms, 540 k-points) to 2.6 min (72 atoms, 36 k-points, cell with vacuum) on 16 vCPUs, summing to 11 min.", "Together these used 5.9 vCPU-hours.", "These runs were for 5 cuts of its faces together."]}}